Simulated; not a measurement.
{"formula": "TbNi2Sb2", "space_group": "P4/nmm", "property": "Bader charges", "method": {"name": "r²SCAN, with Bader's analysis of the density", "program": "our DFT code", "known_error": "In our tests on ten compounds of lanthanides with 4f in the core, our DFT code's charge on the lanthanide was 0.03 to 0.08 e higher than VASP's, and no other element's differed by more."}, "notes": ["Sites are numbered by element in the order of the structure's list, and are given only where an element's atoms differ by 0.05 e or more.", "A Bader charge is not an oxidation state: in a salt it's usually smaller, and in an alloy it also counts how the atoms share the space.", "Our own script averages the atoms' charges, and gives any maximum of the density on a bond between two like atoms of a non-metal or metalloid to those atoms.", "Electrons between the atoms, as in an electride, count as an atom's unless the density has a maximum there.", "The values leave out spin–orbit coupling.", "The remaining notes are on the crystal's structure and ground state.", "Tb is calculated as trivalent, with its 4f electrons held in the core, so their moment and levels are left out. Its PAW file is pslibrary's, regenerated with an added f projector that was set by agreement with VASP.", "The ground state's values with spin–orbit coupling are our DFT code's without it, plus the changes that VASP finds in r²SCAN, since our DFT code can't add it with our PAW files that hold 4f electrons in the core."], "caution": "The crystal's structure or ground state is in some doubt; see the notes after the results.", "values": {"mean_charges_e": {"Tb": 1.63, "Ni": -0.47, "Sb": -0.35}, "charges_of_unlike_sites_e": {"Ni1": -0.41, "Ni2": -0.53, "Sb1": -0.2, "Sb2": -0.49}, "mean_basin_volumes_Å3": {"Tb": 18.1, "Ni": 15.1, "Sb": 23.7}}, "structure": {"origin_choice": 2, "cell": {"a": 4.4, "c": 9.896}, "sites": [["Tb", "2c", 0.25, 0.25, 0.2348], ["Ni", "2a", 0.75, 0.25, 0], ["Ni", "2c", 0.25, 0.25, 0.6255], ["Sb", "2b", 0.75, 0.25, 0.5], ["Sb", "2c", 0.25, 0.25, 0.8735]], "relaxed_in": "r²SCAN", "starting_structure": "a calculated one from the Materials Project"}, "ground_state": {"method": "r²SCAN", "program": "our DFT code", "energy_above_hull_meV_per_atom": 89, "magnetic_order_without_4f_moments": "none"}, "repeats": [{"of": "Bader's analysis", "report": ["The program critic2 divided VASP's r²SCAN density of our DFT code's structure among the atoms by Bader's method.", "Bader charges, in e, as each element's mean: Tb +1.59, Ni −0.47 and Sb −0.33.", "Where an element's atoms differ, their charges by site are: Ni1 −0.41, Ni2 −0.52, Sb1 −0.19 and Sb2 −0.47.", "The f projector that our DFT code uses for Tb was set by agreement with VASP, so the two codes aren't wholly independent here."]}], "notes_on_the_results": {"notes": ["The remaining notes are on the crystal's structure and ground state.", "Learned potentials relaxed some other structures of this formula and put them higher, and DFT didn't calculate them, so one may still be lower."]}, "run_times": {"this_property": ["Our DFT code, r²SCAN single point with Bader charges (10 atoms, 486 k-points): 44 s on 4 vCPUs (AMD EPYC)."]}}